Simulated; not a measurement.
{"formula": "BeGeAsP", "space_group": "I2_12_12_1", "property": "band gap under pressure", "method": {"name": "r²SCAN, from cells of slightly less and more volume with the shape and atoms relaxed, at 0 K", "program": "dft", "known_error": "In our tests of r²SCAN on nine mostly stiff crystals without moments, the gap's dE/d ln V was on average 1.0 eV from the measured one and its dE/dP 7 meV per GPa, though a soft crystal's error per GPa can be many times that."}, "structure": {"cell": {"a": 5.284, "b": 5.297, "c": 10.628}, "sites": [["Be", "4c", 0, 0.25, 0.1184], ["Ge", "4c", 0, 0.25, 0.6221], ["As", "4a", 0.2182, 0, 0.25], ["P", "4b", 0.25, 0.4777, 0]], "relaxed_in": "r²SCAN", "starting_structure": "a calculated one from the Open Quantum Materials Database"}, "values": {"gap_slope_with_pressure_meV_per_GPa": -19.9, "gap_slope_with_log_volume_eV": 1.67, "least_direct_gap_slope_with_log_volume_eV": 2.0, "hydrostatic_bulk_modulus_GPa": 83.8}, "ground_state": {"method": "r²SCAN", "program": "dft", "energy_above_hull_meV_per_atom": 8, "band_gap_eV": 0.97, "magnetic_order": "none"}, "notes_on_the_results": {"notes": ["With 2% less and more volume (steps of 0.02 in ln V), and the shape and atoms relaxed, the pressure changes by +1.74 and −1.61 GPa, which is a bulk modulus of 83.8 GPa. Each 1% of volume changes a by 0.33%, b by 0.34% and c by 0.33%.", "The r²SCAN gap changes by −34 meV when squeezed and by +32 meV when stretched, so dE/d ln V is 1.67 eV and dE/dP is −19.9 meV per GPa.", "The least direct gap changes by −41 meV when squeezed and by +39 meV when stretched, so its dE/d ln V is 2.00 eV and its dE/dP is −23.9 meV per GPa.", "The remaining notes are on the crystal's structure and ground state.", "At its size, the gap in r²SCAN is typically 20 to 40% too narrow, by our tests, and can be under half the real one."]}, "run_times": {"this_property": ["r²SCAN relaxation in a fixed cell, 6 runs (8 atoms, 245 k-points): from 8 s (3 steps) to 14 s (5 steps) on 16 vCPUs (AMD EPYC), summing to 63 s.", "r²SCAN single point with band energies, 3 runs (8 atoms, bands at 33 k-points): from 10 s to 15 s (both of those: 144 k-points) on 4 vCPUs (AMD EPYC), summing to 36 s.", "Together these used 19 vCPU-minutes."]}}